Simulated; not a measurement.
{"formula": "Ti2Co3Zn", "space_group": "P4/mmm", "property": "optical response and colour of a metal", "method": {"name": "r²SCAN", "program": "dft", "known_error": "In our tests on 21 metals, its reflectance near 633 nm missed the measured one by 4 percentage points in the median, but by 19 to 28 in copper, TiN and AuAl₂, and in an earlier test by 38 in VN."}, "notes": ["The spectrum is that of independent particles, without local fields or spin–orbit coupling. The free electrons' damping isn't calculated, but taken as 0.1 eV. The transitions between bands are smeared by 0.1 eV, and their lifetimes, which would smooth peaks and dips, are left out.", "A reflectance is a flat surface's at normal incidence, and the colour is that of its mirror reflection in daylight. They and ε are means over polarisations. The film is free-standing and has that mean ε, and the sunlight is AM1.5G. The sphere is far smaller than the wavelength, and a value for a range is a mean over photon energy.", "These are the figures of the magnetic order that is given, and can change much with that order. The plasma energy and colour can be far off if the moments are false.", "The lowest plasmon is taken as the first energy at which ε₁ rises through zero with an ε₂ under 2, or under 5 if that zero is sharp. The strongest peak of energy loss can lie far higher. Over 8 eV ε₁ often grazes zero, so the plasmon can be many eV wide, and another zero could have counted. Its energy hasn't been tested against measurement.", "The remaining notes are on the crystal's structure and ground state.", "r²SCAN puts the magnetic metals Cr, Fe and Co too low in energy beside many of their compounds, so one that has been made can seem unstable, most of all where that element is among its competing phases.", "r²SCAN can give a metal moments that are too large, or that the real one lacks, and can choose the wrong order."], "caution": "The crystal's structure or ground state is in some doubt; see the notes after the results.", "values": {"unscreened_plasma_energy_of_free_electrons_eV": 3.11, "least_unscreened_plasma_energy_over_polarisations_eV": 1.11, "polarisation_of_plasmon_and_onset": "across c", "lowest_plasmon_eV": 15.01, "interband_onset_eV": null, "reflectance_percent": {"450 nm": 54, "550 nm": 55, "633 nm": 51, "650 nm": 51}, "permittivity_at_633_nm": {"ε1": 14, "ε2": 23}, "interband_ε2": {"0.5 eV": 33, "0.75 eV": 25, "1 eV": 21, "1.25 eV": 22, "1.5 eV": 23, "2 eV": 23, "3 eV": 24, "5 eV": 10}, "colour_CIELAB": {"L*": 78, "a*": -3, "b*": 0, "C*": 3}, "sunlight_absorbed_by_an_opaque_piece_percent": 46, "daylight_through_a_10_nm_film_percent": 16, "width_of_hyperbolic_range_eV": 0.0, "absorption_of_a_small_sphere_in_water_um2_per_um3": {"400 to 700 nm": 8.6, "700 to 1350 nm": 3.9}, "mean_interband_ε2_from_800_to_2500_nm": 23}, "structure": {"cell": {"a": 2.991, "c": 8.526}, "sites": [["Ti", "2g", 0, 0, 0.1751], ["Co", "1c", 0.5, 0.5, 0], ["Co", "2h", 0.5, 0.5, 0.3343], ["Zn", "1b", 0, 0, 0.5]], "relaxed_in": "r²SCAN", "starting_structure": "a calculated one from the Alexandria database"}, "ground_state": {"method": "r²SCAN", "program": "dft", "energy_above_hull_meV_per_atom": 28, "magnetic_order": "antiferromagnetic", "kind_of_order_is_decided_in_this_method": false}, "notes_on_the_results": {"notes": ["The free electrons' plasma energy is 3.11 eV (3.7 across c and 1.1 along c). The plasmon is given for light polarised across c, where the crystal conducts best. That polarisation's ε₁ first rises through zero at 0.90 eV, but with an ε₂ of 16 that is too damped to count as a plasmon. The lowest zero that is sharp, or has little loss, is the plasmon at 15.01 eV.", "Up to 8 eV, the mean ε₂ of the transitions between bands has a local peak of 29 at 2.3 eV. For light polarised across c, the ε₂ of the transitions between bands is already over 1 at 0.3 eV, the lowest energy that is looked at, so no onset is given. A clear window, in which it stays under 1 just above the plasmon, is looked for only where the plasmon lies under 5 eV.", "Between 0.5 and 5 eV, a small sphere of it in water absorbs with its most prominent peak at 0.94 eV, where its cross-section for each volume is 4.6 μm² per μm³ and ε is 2.2 + 14i for the polarisation that absorbs most. By 5 eV that cross-section has risen further, to 50. The sphere's plasmon needs ε₁ near −3.5 and a small ε₂.", "From 0.3 eV, the lowest energy that is looked at, to 0.89 eV, ε₁ is negative for one polarisation and positive for another. But to count as hyperbolic it has to be larger in size than ε₂ in both, and no such range is 0.05 eV wide. Within that stretch it comes nearest at 0.55 eV, where ε is −32 + 34i across c and 35 + 37i along c.", "The remaining notes are on the crystal's structure and ground state.", "The magnetic order is undecided, since the lowest states are too close to rank with confidence."]}, "run_times": {"this_property": ["r²SCAN single point with independent-particle optics (12 atoms, 576 k-points, 288-point k-mesh for the optics, 188 bands, k·p interpolation between the k-points, spin-polarised): 78 s on 16 vCPUs (AMD EPYC)."]}}